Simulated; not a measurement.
{"formula": "Y2CuSn4", "space_group": "Amm2", "property": "relaxed structure and formation energy", "method": {"name": "r²SCAN", "program": "dft", "known_error": "On alloys and other crystals with few anions or none in our tests, it missed measured formation enthalpies by 0.05 eV per atom and volumes by 1.5% on average. Its competing phases and elements may have used any of our builds. Put on one zero, their energies agreed within 0.13 meV per atom in nine of ten, but about one magnetic run in fifty ended in another state."}, "notes": ["A learned potential took the relaxation's first steps, and DFT finished it. No distortion of lower symmetry was looked for, except any that an order of spins or orbitals brings, so the crystal may be unstable against one.", "The values with spin–orbit coupling rest on a further run, with no atom moved. All the others leave it out.", "The hull is built from a list of measured and predicted phases of these elements, in the same method. Most of those were relaxed by a learned potential and then loosely by DFT, which in a few left the potential's cell as it was.", "In our tests the cohesive energies of 22 transition metals missed by 0.4 eV per atom on average, and a compound carries its elements' errors in proportion.", "The states at the Fermi level are averaged over about 0.1 eV.", "A label such as Y1 counts that element's sites, in the structure's order.", "The formation energy is relative to hcp Y (ferromagnetic in r²SCAN, unlike the real metal; the moments lower that metal by about 40 meV per Y atom), fcc Cu and grey Sn.", "Our list of phases has no other structure of this formula, so none was compared.", "r²SCAN puts grey tin, the reference for Sn, about 0.1 eV per atom too far below white tin, the metal (against the real difference in Mehl et al., arXiv:2010.07168). So a metal's formation energy can be about 0.1 eV too high for each Sn atom, as our fit to measured intermetallics also finds, with a wide scatter. That changes its energy above the hull only where elemental Sn is a competing phase."], "structure": {"cell": {"a": 4.342, "b": 4.353, "c": 18.091}, "sites": [["Y", "2a", 0, 0, 0], ["Y", "2b", 0.5, 0, 0.2129], ["Cu", "2a", 0, 0, 0.7813], ["Sn", "2a", 0, 0, 0.364], ["Sn", "2a", 0, 0, 0.645], ["Sn", "2b", 0.5, 0, 0.5426], ["Sn", "2b", 0.5, 0, 0.8629]], "relaxed_in": "r²SCAN", "before_relaxation": {"source": "a guess, made by putting other elements into another crystal's structure, and relaxing or resizing it with learned potentials", "space_group": "Amm2", "cell": {"a": 4.373, "b": 4.39, "c": 17.766}, "sites": [["Y", "2a", 0, 0, 0], ["Y", "2b", 0.5, 0, 0.2106], ["Cu", "2a", 0, 0, 0.783], ["Sn", "2a", 0, 0, 0.3632], ["Sn", "2a", 0, 0, 0.6442], ["Sn", "2b", 0.5, 0, 0.5385], ["Sn", "2b", 0.5, 0, 0.8624]]}}, "values": {"formation_energy_eV_per_atom": -0.516, "energy_above_hull_meV_per_atom": 50, "cohesive_energy_eV_per_atom": 4.11, "band_gap_eV": 0.0, "states_at_fermi_level_per_eV_per_atom": 0.29, "unenhanced_sommerfeld_coefficient_mJ_per_K2_per_mol_of_atoms": 0.67, "density_g_per_cm3": 6.96, "volume_Å3_per_atom": 24.42, "magnetic_order": "none", "formation_energy_with_spin_orbit_eV_per_atom": -0.517, "band_gap_with_spin_orbit_eV": 0.0, "states_at_fermi_level_with_spin_orbit_per_eV_per_atom": 0.29, "dimensions_of_bonding": 3, "is_polar": true, "nearest_neighbours_Å": {"Cu–Sn": 2.47, "Sn–Sn": 2.85, "Y–Sn": 3.17}, "neighbours": {"Y1": "10 Sn at 3.17 to 3.41 Å", "Y2": "10 Sn at 3.31 to 3.77 Å and 4 Cu at 3.31 Å", "Cu": "5 Sn (1 at 2.47, 2 at 2.63 and 2 at 2.64 Å) and 4 Y at 3.31 Å", "Sn1 and Sn4": "2 Cu at 2.63 to 2.64 Å (111 to 112° apart), 4 Sn at 3.07 Å and 4 Y at 3.28 to 3.49 Å", "Sn2": "1 Cu at 2.47 Å, 2 Sn at 2.85 Å and 6 Y (4 at 3.31 and 2 at 3.41 Å)", "Sn3": "2 Sn at 2.85 Å (99° apart) and 6 Y (4 at 3.17 and 2 at 3.77 Å)"}, "lowest_mixture_of_other_formulas": [{"formula": "Y2Sn5", "space_group": "Pmmn", "share_of_atoms": 0.5, "formation_energy_eV_per_atom": -0.549, "structure_is_by_analogy": true}, {"formula": "YCuSn", "space_group": "F-43m", "share_of_atoms": 0.429, "formation_energy_eV_per_atom": -0.681, "structure_is_from": "our own calculations"}, {"formula": "Sn", "share_of_atoms": 0.071}], "energy_above_that_mixture_meV_per_atom": 50}, "notes_on_the_results": {"notes": ["The relaxed crystal is itself among the listed phases, one built by analogy with a form of Pr₂CuSn₄.", "No lower state came from starting with parallel spins."]}, "run_times": {"relaxation_and_ground_state": ["The learned potential PET-MAD, first guess at the structure, which DFT may not use (7 atoms): 17 s on 4 vCPUs (Intel Xeon).", "r²SCAN single point, 5 runs (7 atoms): from 8 s (60 k-points, spin-polarised) to 24 s (540 k-points) on 4 vCPUs (AMD EPYC), summing to 69 s.", "r²SCAN relaxation, 2 runs (7 atoms): 14 s (280 k-points, 5 steps) and 25 s (540 k-points, 4 steps) on 16 vCPUs (Intel Xeon).", "r²SCAN single point with band energies (7 atoms, 270 k-points, bands at 238 k-points): 13 s on 16 vCPUs (AMD EPYC).", "r²SCAN single point with density of states (7 atoms, 100 k-points, 800-point k-mesh for the density of states): 13 s on 4 vCPUs (AMD EPYC).", "r²SCAN+SOC single point with density of states (7 atoms, 100 k-points, 800-point k-mesh for the density of states): 35 s on 16 vCPUs (Intel Xeon).", "Together these used 30 vCPU-minutes."]}}